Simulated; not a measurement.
{"formula": "Co2PdP", "space_group": "Cmcm", "property": "plasma frequency and Fermi velocity", "method": {"name": "r²SCAN", "program": "The DFT code and BoltzTraP2 26.3.1", "known_error": "In our tests on 28 metals, its plasma frequencies missed the measured ones by 13% in the median and were mostly too high, most of all in the magnets Fe and FeSn, at 1.7 and 2.6 times the measured."}, "notes": ["BoltzTraP2 interpolated the bands from 918 irreducible k-points. The sums over the Fermi surface are at 300 K, without spin–orbit coupling. The plasma frequency is Drude's, unscreened. All electrons are taken to have one mean free path λ, which isn't calculated. Correlations that make electrons heavier are left out.", "These are the figures of the magnetic order that is given, and can change much with that order.", "The remaining notes are on the crystal's structure and ground state.", "r²SCAN puts the magnetic metals Cr, Fe and Co too low in energy beside many of their compounds, so one that has been made can seem unstable, most of all where that element is among its competing phases.", "r²SCAN can give a metal moments that are too large, or that the real one lacks, and can choose the wrong order."], "structure": {"cell": {"a": 3.552, "b": 8.455, "c": 6.317}, "sites": [["Co", "8f", 0, 0.145, 0.0546], ["Pd", "4c", 0, 0.444, 0.25], ["P", "4c", 0, 0.7237, 0.25]], "relaxed_in": "r²SCAN", "starting_structure": "a guess, made by putting other elements into another crystal's structure, and relaxing or resizing it with learned potentials"}, "values": {"plasma_frequency_eV": 3.81, "rms_fermi_velocity_1e5_m_per_s": 3.83, "resistivity_times_mean_free_path_1e-16_ohm_m2": 14.7, "lowest_plasma_frequency_eV": 3.51, "highest_plasma_frequency_eV": 4.04, "resistivity_times_mean_free_path_along_best_axis_1e-16_ohm_m2": 13.8, "resistivity_times_mean_free_path_along_worst_axis_1e-16_ohm_m2": 16.5, "spin_polarisation_of_current_percent": 45}, "ground_state": {"method": "r²SCAN", "program": "dft", "energy_above_hull_meV_per_atom": 104, "magnetic_order": "ferromagnetic"}, "notes_on_the_results": {"notes": ["The plasma frequency is 4.04 eV along b, 3.86 along c and 3.51 along a, with a root mean square of 3.81.", "The resistivity times λ is 13.8 × 10⁻¹⁶ Ω m² along c, 14.2 along b and 16.5 along a, with a harmonic mean of 14.7.", "The mean plasma frequency is 3.24 eV for the majority spin and 2.00 eV for the minority spin, which add in squares. In these sums the two spins have 0.17 and 0.28 states per eV and atom, with root-mean-square velocities of 5.34 and 2.53 × 10⁵ m/s. With one relaxation time, the current's spin polarisation is 45%, in favour of the majority spin."]}, "run_times": {"this_property": ["r²SCAN single point with band energies, 6 runs (8 atoms, 1,152 k-points, spin-polarised): from 16 s (bands at 380 k-points) to 24 s (bands at 320 k-points) on 16 vCPUs (AMD EPYC), summing to 2.0 min.", "BoltzTraP2, band interpolation and Boltzmann transport, 3 runs (8 atoms): from 7 s (11 bands, 144 irreducible k-points) to 18 s (12 bands, 918 irreducible k-points) on 4 vCPUs (AMD EPYC), summing to 36 s.", "Together these used 34 vCPU-minutes."]}}